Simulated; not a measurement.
{"formula": "Mg2InTaO6", "space_group": "R3", "property": "Seebeck coefficient against doping and temperature", "of": {"carriers": "holes"}, "method": {"name": "Boltzmann equation at a constant relaxation time, on r²SCAN's bands with spin–orbit coupling", "program": "The DFT code and BoltzTraP2 26.3.1", "known_error": "In our only tests with gaps over 1 eV in r²SCAN, on three oxides and TiCoSb, whose gaps reach 2.2 eV, it fell short of all 14 measured coefficients, typically by a third."}, "notes": ["BoltzTraP2 interpolated the bands from 227 k-points that symmetry leaves distinct, and misses further points near the edges by about 1 meV.", "Each mass is that of one parabolic band with as many holes and the same conductivity or Seebeck coefficient.", "The values without an axis are for grains of all orientations side by side.", "While one sign of carrier conducts, the coefficient depends on how the relaxation time changes with energy, and not on its length. The second set of values has scattering in proportion to the density of states, which in doped crystals missed measurements by more, nearly always falling short, and sometimes had the wrong sign.", "Doping only moves the Fermi level in the static crystal's bands, which is crude at 10²¹ per cm³. Phonon drag and polarons are left out, and whether the crystal can be so doped or so heated isn't calculated.", "The remaining notes are on the crystal's structure and ground state.", "In a wide-gap oxide of Ti, V, Nb, Ta, Mo or W, the gap in r²SCAN is typically 0 to 15% below the measured edge of absorption, by our tests."], "caution": "Some of these results are doubtful; see the notes after them.", "structure": {"cell": {"a": 5.241, "c": 14.131}, "sites": [["Mg", "3a", 0, 0, 0], ["Mg", "3a", 0, 0, 0.5003], ["In", "3a", 0, 0, 0.2135], ["Ta", "3a", 0, 0, 0.7071], ["O", "9b", 0.009, 0.7143, 0.6087], ["O", "9b", 0.0275, 0.3421, 0.7699]], "relaxed_in": "r²SCAN", "starting_structure": "a calculated one, made by putting other elements into a structure from the Materials Project or the Crystallography Open Database and relaxing it with the learned potential PET-OMat"}, "values": {"net_doping_per_cm3": [1e+18, 1e+19, 1e+20, 1e+21], "seebeck_coefficient_microvolt_per_K": {"300 K": [724, 526, 333, 167], "600 K": [825, 627, 429, 236], "900 K": [864, 666, 468, 271]}, "seebeck_coefficient_with_scattering_by_density_of_states_microvolt_per_K": {"300 K": [592, 394, 208, 70], "600 K": [733, 535, 339, 158], "900 K": [804, 606, 408, 218]}, "seebeck_coefficient_by_axis_microvolt_per_K": {"a": {"300 K": [726, 528, 336, 170], "600 K": [827, 629, 431, 237], "900 K": [863, 664, 466, 268]}, "c": {"300 K": [716, 518, 325, 155], "600 K": [819, 621, 423, 231], "900 K": [872, 674, 476, 280]}}, "conductivity_over_relaxation_time_1e18_per_ohm_m_s": {"300 K": [0.011, 0.11, 1.1, 9.6], "600 K": [0.0073, 0.072, 0.72, 6.7], "900 K": [0.0053, 0.053, 0.53, 5.0]}, "conductivity_over_relaxation_time_by_axis_1e18_per_ohm_m_s": {"a": {"300 K": [0.013, 0.13, 1.3, 11], "600 K": [0.0087, 0.087, 0.87, 8.1], "900 K": [0.0064, 0.064, 0.63, 6.1]}, "c": {"300 K": [0.007, 0.07, 0.69, 6.0], "600 K": [0.0043, 0.043, 0.43, 3.9], "900 K": [0.0032, 0.032, 0.31, 3.0]}}, "fermi_level_below_the_valence_band_top_eV": {"300 K": [-0.14, -0.08, -0.02, 0.06], "600 K": [-0.36, -0.24, -0.12, 0.0], "900 K": [-0.61, -0.43, -0.25, -0.07]}, "conductivity_mass_in_electron_masses": {"300 K": [2.6, 2.6, 2.6, 2.9], "600 K": [3.9, 3.9, 3.9, 4.2], "900 K": [5.3, 5.3, 5.3, 5.6]}, "seebeck_mass_in_electron_masses": {"300 K": [5.9, 6.0, 6.2, 7.2], "600 K": [6.5, 6.5, 6.5, 6.5], "900 K": [5.9, 5.9, 5.9, 5.8]}, "highest_power_factor_over_relaxation_time_1e10_W_per_m_K2_s": {"300 K": 27, "600 K": 37, "900 K": 37}, "doping_at_that_power_factor_per_cm3": {"300 K": 1e+21, "600 K": 1e+21, "900 K": 1e+21}, "seebeck_coefficient_at_that_power_factor_microvolt_per_K": {"300 K": 167, "600 K": 236, "900 K": 271}, "gap_of_these_bands_eV": 4.42}, "ground_state": {"method": "r²SCAN", "program": "dft", "energy_above_hull_meV_per_atom": 21, "magnetic_order": "none"}, "notes_on_the_results": {"notes": ["The bands have a gap of 4.42 eV, against a gap of 4.46 eV without spin–orbit coupling.", "Within 0.3 eV of their top, the valence bands have maxima at a point near k = (0, 0, 0.79) (2 valleys, in one spin–orbit branch), at a point near k = (0, 0, 0.75) (2 valleys, in one spin–orbit branch, 0.04 eV lower), at the zone-boundary point k = (0, 0, 1.5) (one valley, in one spin–orbit branch, 0.05 eV lower), at a point near k = (0, 0, 1.21) (2 valleys, in one spin–orbit branch, 0.08 eV lower) and further off at other points. Here k is in the reciprocal axes of the conventional cell. Valleys with a barrier of under 15 meV between them count as one. Where the coupling parts the spins, a valley that is named for a point may lie beside it.", "The highest power factor is sought among the dopings of 10¹⁷ to 10²¹ per cm³ that give the coefficient the carriers' own sign, and leave the Fermi level within 0.5 eV of the gap. At 300, 600 and 900 K it is still rising at one of those limits."]}, "run_times": {"this_property": ["r²SCAN+SOC single point with band energies, 3 runs (10 atoms, 98 k-points): from 7 s (bands at 7 k-points) to 33 s (bands at 200 k-points) on 16 vCPUs (Intel Xeon), summing to 52 s.", "BoltzTraP2, band interpolation and Boltzmann transport (10 atoms, 20 bands, 227 irreducible k-points): 19 s on 4 vCPUs (Intel Xeon).", "BoltzTraP2, band interpolation and search for valleys (10 atoms, 20 bands, 227 irreducible k-points): 4 s on 4 vCPUs (Intel Xeon).", "Together these used 15 vCPU-minutes."]}}